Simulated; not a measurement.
{"formula": "LiCaUF8", "space_group": "I-4", "property": "orbital make-up of the electronic states", "method": {"name": "r²SCAN+U (U = 1 eV on uranium), with Löwdin's projections of the states", "program": "dft", "known_error": "We haven't tested it with a U on an f shell, and without a U another choice of orbitals often changes a share by 10 to 60% of itself, and typically moves a centre by 0.1 eV, or by 0.3 for an early metal's d and 0.7 for a metal's p."}, "notes": ["The DFT code projects the states on free atoms' orbitals, made orthogonal by Löwdin's method, and our own script averages over energy, so counts and shares are approximate.", "A shell's centre is the mean energy of the middle 80% of its filled states, over all its element's atoms, and its marks are the means around their 10% and 90% points. Its count includes its share of the bonds, so a formally empty shell has one too.", "What a shell has below the lowest energy that is counted, as in the 2s bands of N, O and F, is left out, so its count can be short.", "Energies are from the valence-band top, and states are counted down to −12 eV. A shell may have gaps between its marks, so its centre is a mean and needn't be a level. Weight in a distant band can pull a mark far out, and the centre too.", "The U lowers the filled states of the shell that it acts on and raises the empty ones, so these figures depend on its size.", "In reality the 5f states of U are much changed by spin–orbit coupling and by correlation, which are left out, so their figures are only a rough guide.", "The shares of the highest filled and the lowest empty state are means over any states that are degenerate with them. Those within 0.3 eV can differ, since a flatter band nearby can outweigh that state.", "The rest of the states lies in shells that aren't named, such as most elements' outer s, or in no orbital, as between the atoms. Most metals' empty p shells aren't projected on, so their neighbours' counts and shares take in part of that weight.", "The empty d shell of Ca is projected on for the shares, and not for the counts.", "The d shells of Ca and U are wide enough to take in part of the neighbours' states, so their weight in the filled states can be too high.", "The remaining notes are on the crystal's structure and ground state.", "The ground state's moments on uranium are the spins alone, without the orbital moments that spin–orbit coupling brings. The real moments on uranium, and their order, may be quite different, or they may vanish.", "In our tests on UO₂, CeO₂ and CeF₃, the gap in r²SCAN+U was about 1 to 3 eV too narrow (against the measured gaps in Chen and Kaltsoyannis, J. Phys. Chem. C 126, 11426, 2022; Lukens et al., Chemical Science, 2023; and Itoh et al., Journal of Luminescence, 2009).", "With spin–orbit coupling a gap in r²SCAN+U is usually too narrow, so it needn't be nearer the real one than the gap without.", "r²SCAN+U can choose the wrong magnetic order, or give one to a crystal that really has none."], "caution": "The crystal's structure or ground state is in some doubt; see the notes after the results.", "values": {"filled_shells": {"U 6d": {"electrons_per_atom": 1.3, "centre_eV": -4.65, "lower_mark_eV": -5.0, "upper_mark_eV": -3.7}, "U 5f": {"electrons_per_atom": 2.2, "centre_eV": -2.26, "lower_mark_eV": -4.2, "upper_mark_eV": 0.0}, "F 2p": {"electrons_per_atom": 5.5, "centre_eV": -3.32, "lower_mark_eV": -4.7, "upper_mark_eV": -2.2}}, "shares_within_0.3_eV_of_the_valence_band_top_percent": {"U 5f": 82, "F 2p": 16, "the rest": 1}, "shares_within_0.3_eV_of_the_conduction_band_bottom_percent": {"U 5f": 88, "F 2p": 10, "the rest": 2}, "shares_of_the_highest_filled_state_percent": {"U 5f": 82, "F 2p": 17, "the rest": 1}, "shares_of_the_lowest_empty_state_percent": {"U 5f": 89, "F 2p": 9, "the rest": 2}, "other_spins_edge_below_the_valence_band_top_eV": 1.89, "other_spins_edge_above_the_conduction_band_bottom_eV": 0.67, "top_and_bottom_have_opposite_spins": false}, "structure": {"cell": {"a": 5.246, "c": 10.842}, "sites": [["Li", "2a", 0, 0, 0], ["Ca", "2c", 0, 0.5, 0.25], ["U", "2b", 0, 0, 0.5], ["F", "8g", 0.1654, 0.2027, 0.6556], ["F", "8g", 0.1743, 0.722, 0.0738]], "relaxed_in": "r²SCAN+U (U = 1 eV on uranium)", "starting_structure": "a calculated one from the Materials Project"}, "ground_state": {"method": "r²SCAN+U", "program": "dft", "energy_above_hull_meV_per_atom": 56, "magnetic_order": "ferromagnetic", "kind_of_order_is_decided_in_this_method": false}, "notes_on_the_results": {"notes": ["The remaining notes are on the crystal's structure and ground state.", "The magnetic order is undecided, since the lowest states are too close to rank with confidence.", "The electrons with a U may settle in several states, and this is the lowest that a search found in this cell."]}, "run_times": {"this_property": ["r²SCAN+U single point with density of states, 2 runs (11 atoms, 6×6×6 k-mesh, 12×12×12 k-mesh for the density of states, spin-polarised): 44 to 83 s each on 16 vCPUs (AMD EPYC).", "Of these, the runs added for the analysis of the shells (methods run: r²SCAN+U) used 22 vCPU-minutes.", "Of these, the runs added for the analysis of the band edges (methods run: r²SCAN+U) used 12 vCPU-minutes.", "A calculation may also rest on runs that weren't added for it."]}}